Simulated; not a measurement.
{"formula": "LiNbO3", "space_group": "Pnma", "property": "Bader charges", "method": {"name": "r²SCAN, with Bader's analysis of the density", "program": "our DFT code", "known_error": "In our tests on over 100 crystals, our DFT code's and VASP's mean charges of an element differed by 0.01 e in the median, and by about 0.3 e at most, in perchlorates, where our DFT code's match a calculation with all the electrons."}, "notes": ["A Bader charge is not an oxidation state: in a salt it's usually smaller, and in an alloy it also counts how the atoms share the space.", "Our own script averages the atoms' charges, and gives any maximum of the density on a bond between two like atoms of a non-metal or metalloid to those atoms.", "The remaining notes are on the crystal's structure and ground state.", "The gap in r²SCAN is typically 20 to 30% too narrow, by our tests."], "values": {"mean_charges_e": {"Li": 0.91, "Nb": 2.91, "O": -1.28}, "mean_basin_volumes_Å3": {"Li": 3.3, "Nb": 8.8, "O": 13.5}}, "structure": {"cell": {"a": 5.411, "b": 7.534, "c": 5.174}, "sites": [["Li", "4c", 0.0055, 0.25, 0.4994], ["Nb", "4a", 0, 0, 0], ["O", "4c", 0.4662, 0.25, 0.6177], ["O", "8d", 0.1903, 0.5597, 0.6843]], "relaxed_in": "r²SCAN", "starting_structure": "a calculated one from the Open Quantum Materials Database"}, "ground_state": {"method": "r²SCAN", "program": "our DFT code", "energy_above_hull_meV_per_atom": 38, "magnetic_order": "none"}, "notes_on_the_results": {"notes": ["The remaining notes are on the crystal's structure and ground state.", "The crystal lies 38 meV per atom above another structure of this formula, a measured one (COD 2101175) in space group R3c."]}, "run_times": {"this_property": ["Our DFT code, r²SCAN single point with Bader charges (20 atoms, 200 k-points): 26 s on 4 vCPUs (AMD EPYC)."]}}